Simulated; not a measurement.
{"formula": "Mg14NiBi", "space_group": "P-6m2", "property": "Bader charges", "method": {"name": "r²SCAN, with Bader's analysis of the density", "program": "our DFT code", "known_error": "In our tests on over 100 crystals, our DFT code's and VASP's mean charges of an element differed by 0.01 e in the median, and by about 0.3 e at most, in perchlorates, where our DFT code's match a calculation with all the electrons."}, "notes": ["A Bader charge is not an oxidation state: in a salt it's usually smaller, and in an alloy it also counts how the atoms share the space.", "Our own script averages the atoms' charges, and gives any maximum of the density on a bond between two like atoms of a non-metal or metalloid to those atoms.", "Electrons between the atoms, as in an electride, count as an atom's unless the density has a maximum there.", "The values leave out spin–orbit coupling."], "caution": "Some of these results are doubtful; see the notes after them.", "structure": {"cell": {"a": 6.288, "c": 10.099}, "sites": [["Mg", "2g", 0, 0, 0.2527], ["Mg", "3j", 0.8368, 0.1632, 0], ["Mg", "3k", 0.832, 0.168, 0.5], ["Mg", "6n", 0.4965, 0.5035, 0.2316], ["Ni", "1c", "1/3", "2/3", 0], ["Bi", "1d", "1/3", "2/3", 0.5]], "relaxed_in": "r²SCAN", "starting_structure": "a calculated one from the Alexandria database"}, "values": {"mean_charges_e": {"Mg": null, "Ni": -3.56, "Bi": -2.53}, "mean_basin_volumes_Å3": {"Mg": 12.8, "Ni": 48.3, "Bi": 51.0}, "electrons_outside_the_atoms_per_formula_unit": null}, "ground_state": {"method": "r²SCAN", "program": "our DFT code", "energy_above_hull_meV_per_atom": 88, "magnetic_order": "none"}, "notes_on_the_results": {"notes": ["The density has maxima away from the nuclei, whose 6.86 electrons per formula unit belong to no atom.", "Some are so faint that a small change of the density could remove them. Mg has +0.93 e with them and about +0.58 without, so its charge is not settled.", "The basins leave out 19% of the cell, where the density is under 0.001 electrons per bohr³ or belongs to no atom.", "The remaining notes are on the crystal's structure and ground state.", "Learned potentials relaxed some other structures of this formula and put them higher, and DFT didn't calculate them, so one may still be lower."]}, "run_times": {"this_property": ["Our DFT code, r²SCAN single point with Bader charges (16 atoms, 847 k-points): 49 s on 16 vCPUs (Intel Xeon)."]}}